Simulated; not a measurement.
{"formula": "Sc8CO3N4", "space_group": "R-3m", "property": "plasma frequency and Fermi velocity", "method": {"name": "r²SCAN", "program": "The DFT code and BoltzTraP2 26.3.1", "known_error": "In our tests on 28 metals, its plasma frequencies missed the measured ones by 13% in the median and were mostly too high, most of all in the magnets Fe and FeSn, at 1.7 and 2.6 times the measured."}, "notes": ["BoltzTraP2 interpolated the bands from 344 irreducible k-points. The sums over the Fermi surface are at 300 K, without spin–orbit coupling. The plasma frequency is Drude's, unscreened. All electrons are taken to have one mean free path λ, which isn't calculated. Correlations that make electrons heavier are left out."], "values": {"plasma_frequency_eV": 4.41, "rms_fermi_velocity_1e5_m_per_s": 6.89, "resistivity_times_mean_free_path_1e-16_ohm_m2": 17.5, "lowest_plasma_frequency_eV": 4.35, "highest_plasma_frequency_eV": 4.44, "resistivity_times_mean_free_path_along_best_axis_1e-16_ohm_m2": 17.4, "resistivity_times_mean_free_path_along_worst_axis_1e-16_ohm_m2": 17.8}, "structure": {"cell": {"a": 6.358, "c": 15.595}, "sites": [["Sc", "6c", 0, 0, 0.2459], ["Sc", "18h", 0.1644, 0.8356, 0.085], ["C", "3a", 0, 0, 0], ["O", "9e", 0.5, 0, 0], ["N", "3b", 0, 0, 0.5], ["N", "9d", 0.5, 0, 0.5]], "relaxed_in": "r²SCAN", "starting_structure": "a calculated one from the Alexandria database"}, "ground_state": {"method": "r²SCAN", "program": "dft", "energy_above_hull_meV_per_atom": 7, "magnetic_order": "none"}, "notes_on_the_results": {"notes": ["The plasma frequency is 4.44 eV in the ab plane and 4.35 along c, with a root mean square of 4.41. On their own k-mesh, these sums have 0.18 states per eV and atom at the Fermi level.", "The resistivity times λ is 17.4 × 10⁻¹⁶ Ω m² in the ab plane and 17.8 along c, with a harmonic mean of 17.5."]}, "run_times": {"this_property": ["r²SCAN single point with band energies, 5 runs (16 atoms, 6×6×6 k-mesh): from 9 s (bands at 49 k-points) to 18 s (bands at 320 k-points) on 16 vCPUs (AMD EPYC), summing to 65 s.", "BoltzTraP2, band interpolation and Boltzmann transport, 3 runs (16 atoms, 3 bands): from 4 s (146 irreducible k-points) to 5 s (344 irreducible k-points) on 4 vCPUs (AMD EPYC), summing to 14 s.", "Together these used 18 vCPU-minutes."]}}